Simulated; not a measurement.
{"material": "amorphous SiO₂/largely crystalline HfO₂ with an oxide layer of Tm", "family": "dipole layers between amorphous silica and largely crystalline hafnia", "design": {"dopant": "Tm", "codopant": null, "share": 50}, "added_cations_1e14_per_cm2": {"Tm": 7.26}, "method": "Learned potentials made this structure. NEP89 quenched the two films, and PET-MAD relaxed them, and then, with every mass set to 25 u, melted the middle of the stack at 5000 K, held it at 3200 K for 4.5 ps, cooled it to 1400 K in 9 ps and then to 100 K, and relaxed it. r²SCAN in our DFT code at 500 eV (PAW, Γ point, dipole correction) then relaxed it for up to 12 steps, towards 0.12 eV/Å. Atoms tagged 0 stayed where the potentials put them, and those tagged 2 moved as one body. The undoped stacks' and crystalline oxides' values were calculated beforehand in our DFT code, with the same PAW files. A threshold shift is the vacuum step of a blank, which is the same stack with a layer of HfO₂, less this stack's. The learned potential is poor for open 4f shells, so it melted Lu in place of Tm, and only the DFT relaxation tells the two apart. There Tm is trivalent, with its 4f electrons held in the core, so their levels are left out of the gap.", "check_against_measurements": "This method missed its check: for six elements, differences between mean shifts were 0.32 V off, where 0.25 was allowed and predicting no change gives 0.44. That supports a large change's direction, and not its size. The other quantities are unchecked. No measured shift was compared for Tm.", "limits": "There is no silicon channel, gate metal or fixed charge, and the layer was put at the interface by hand. The potentials have no explicit long-range electrostatics. PET-MAD's energies favour large dipoles more than r²SCAN's do, so it probably exaggerates differences between layers. The slab's free faces can set its gap. The melt's height is fixed by an assumed volume for each oxide, which the added thickness mostly repeats.", "note": "This is one small glass. Its step scatters from glass to glass by 0.6 to 1.2 V, depending on the layer, so only the mean of many is a prediction. A state's shares are as our DFT code divides it among the atoms, and another division would give other shares.", "caution": "Some of these results are doubtful; see the notes after them.", "zero_of_the_shifts": "The blank only adds HfO₂ to HfO₂, which should shift nothing, yet its vacuum step lies 0.26 ± 0.05 V from that of the stack with no layer, for an unknown cause. So the zero of these shifts is unsure by about that much, and those from the blank were mostly more negative than the measured ones.", "threshold_shift_of_all_cells_V": {"mean": -0.266, "standard_error": 0.083, "cells": 126, "mean_from_the_stack_with_no_layer": -0.01}, "r2SCAN": {"vacuum_step_hafnia_less_silica_eV": -0.48, "slab_gap_eV": 3.597, "highest_filled_state_shares": {"O": 0.95, "Si": 0.01, "Hf": 0.02, "Tm": 0.03}, "lowest_empty_state_shares": {"O": 0.53, "Si": 0.46, "Hf": 0.0, "Tm": 0.01}, "threshold_shift_V": -0.69, "largest_force_left_eV_per_angstrom": 0.065, "dopants": {"Tm": {"effective_coordination_number": 5.36, "oxygen_bond_angstrom": 2.234, "share_of_its_oxygens_on_Si": 0.57, "share_of_its_oxygens_on_Hf": 0.5}}, "Si_O_Si_bridges": 38, "oxygens_on_one_Si": 19, "O_O_bonds": 0}, "structure_from_the_learned_potentials": {"cell_angstrom": [10.5, 10.5, 29.0], "elements": "O O O O O Si Si O O O O O O O Si O O Si O O O Si Si Si Si O O Si O O O Si O Si O O O O O O O Si O O O Si O Si O O Si Si O O Si O Si O O Si Si O O O Si O Si O O Si O Si Hf Hf Hf Hf Hf O O O O Hf O O Hf O Hf Hf Hf O O O O Hf O Hf O O O O O O O O O O O O O O O Hf Hf O Hf O Hf O O O Hf O Hf O O O O Hf O Hf O Hf Hf Hf O O O O O O O O O Hf O Tm O Tm O Tm O O Tm O Tm O O Tm O O Tm O O Tm", "tags": "11101111001111100001111010001011000001101101100001000001001011000110000121212121212221212211122211122221221121121221221211112211111121221221221111111111111111111111", "positions_angstrom": [[1.649, 2.108, 11.1], [2.454, 7.61, 10.562], [1.999, 4.508, 10.074], [6.349, 4.383, 5.743], [6.43, 7.683, 9.768], [3.104, 7.749, 12.105], [1.429, 3.678, 11.379], [3.8, 6.85, 16.383], [3.03, 7.819, 6.096], [0.044, 4.913, 8.474], [0.38, 0.513, 9.512], [7.646, 3.358, 11.938], [7.647, 9.151, 12.054], [2.827, 4.758, 15.132], [1.921, 1.017, 9.95], [4.617, 9.996, 6.264], [5.6, 1.878, 5.75], [1.66, 4.864, 8.53], [2.139, 3.711, 7.498], [1.895, 7.966, 13.174], [6.683, 6.952, 14.091], [6.011, 3.514, 11.592], [2.479, 8.802, 9.454], [7.954, 4.515, 6.008], [2.584, 5.827, 16.369], [3.749, 8.804, 8.444], [10.024, 2.492, 7.429], [2.183, 3.877, 5.877], [6.621, 5.76, 19.308], [4.959, 3.397, 7.823], [10.106, 9.08, 17.597], [9.102, 2.806, 11.36], [3.728, 3.622, 5.447], [8.817, 10.15, 6.144], [9.662, 0.844, 5.412], [1.021, 2.878, 5.282], [1.15, 9.013, 8.442], [3.254, 1.708, 9.136], [8.247, 6.705, 11.542], [2.187, 6.271, 7.935], [7.43, 8.087, 17.382], [2.018, 1.754, 15.901], [5.723, 0.973, 8.222], [9.194, 8.643, 9.787], [2.581, 10.119, 10.392], [6.803, 7.678, 8.294], [1.872, 5.429, 5.468], [10.202, 9.527, 8.926], [5.679, 7.827, 7.125], [4.875, 2.946, 12.589], [5.149, 3.364, 6.195], [10.038, 2.383, 5.801], [9.385, 9.998, 7.645], [8.171, 4.303, 7.623], [5.798, 0.552, 6.64], [5.656, 2.792, 10.169], [9.48, 3.697, 8.371], [8.848, 3.365, 5.261], [10.325, 3.871, 11.756], [4.233, 8.568, 6.93], [8.742, 8.202, 11.307], [9.033, 3.008, 9.747], [7.244, 10.468, 6.26], [8.555, 5.945, 5.491], [9.135, 7.288, 6.21], [2.148, 4.157, 12.727], [4.818, 2.184, 8.914], [8.223, 7.359, 7.569], [0.26, 7.228, 6.388], [1.817, 6.752, 6.423], [8.934, 8.699, 5.409], [0.293, 7.902, 13.371], [0.957, 1.365, 23.302], [9.888, 1.379, 19.512], [3.551, 3.115, 22.218], [10.273, 8.588, 19.488], [8.8, 6.615, 22.194], [2.254, 0.161, 15.478], [2.435, 4.864, 21.922], [0.98, 2.93, 19.666], [7.68, 4.866, 21.91], [4.133, 4.602, 13.463], [4.922, 3.119, 23.691], [7.364, 10.109, 23.728], [6.216, 1.363, 23.314], [7.448, 3.694, 16.941], [3.552, 6.617, 22.215], [5.464, 3.222, 16.358], [8.798, 10.115, 22.193], [2.108, 3.113, 23.739], [8.438, 0.714, 15.104], [2.119, 5.05, 17.764], [9.773, 4.893, 18.402], [6.217, 4.865, 23.311], [10.166, 3.115, 23.669], [0.961, 4.862, 23.304], [4.185, 1.25, 18.258], [2.943, 9.266, 17.571], [0.818, 2.601, 15.226], [4.961, 1.371, 21.732], [4.962, 8.365, 21.731], [7.365, 6.615, 23.725], [2.107, 6.615, 23.731], [6.587, 10.146, 19.081], [7.681, 8.364, 21.907], [10.208, 1.368, 21.713], [8.79, 2.993, 20.119], [6.246, 3.046, 19.461], [10.209, 8.369, 21.714], [5.064, 7.876, 18.628], [8.97, 10.138, 20.108], [6.218, 8.362, 23.309], [7.886, 4.245, 18.797], [7.365, 3.116, 23.727], [0.96, 8.366, 23.302], [8.953, 1.421, 17.776], [3.55, 10.118, 22.214], [4.921, 10.118, 23.686], [1.004, 0.034, 19.625], [2.106, 10.116, 23.735], [3.293, 8.304, 19.296], [3.618, 6.347, 20.103], [5.539, 1.193, 19.704], [9.15, 4.18, 14.576], [10.167, 6.616, 23.669], [4.921, 6.617, 23.691], [3.664, 3.044, 20.118], [6.935, 8.004, 19.24], [3.681, 10.206, 20.136], [4.801, 4.764, 19.551], [1.213, 6.592, 15.86], [0.938, 4.981, 19.31], [8.798, 3.116, 22.194], [2.413, 1.461, 19.32], [2.433, 1.367, 21.919], [10.209, 4.863, 21.716], [6.026, 1.282, 16.58], [2.436, 8.369, 21.921], [4.959, 4.87, 21.732], [10.145, 8.647, 12.055], [10.165, 10.121, 23.668], [7.68, 1.364, 21.916], [8.801, 7.228, 19.902], [4.179, 0.134, 16.499], [4.698, 4.45, 17.632], [8.985, 10.343, 13.304], [9.346, 1.386, 12.001], [7.594, 10.313, 16.919], [4.342, 8.742, 12.12], [1.157, 8.789, 16.266], [1.67, 1.683, 17.488], [5.623, 4.413, 14.803], [5.805, 7.347, 16.049], [1.336, 7.296, 19.326], [5.999, 7.456, 12.071], [5.925, 5.111, 11.949], [3.635, 2.157, 15.744], [7.997, 5.447, 13.329], [3.833, 6.363, 12.569], [10.353, 8.976, 14.504], [9.136, 2.534, 15.901], [10.166, 6.431, 13.487], [5.523, 9.381, 15.84], [0.705, 4.751, 14.367]]}, "structure_after_r2SCAN": {"cell_angstrom": [10.5, 10.5, 29.0], "elements": "O O O O O Si Si O O O O O O O Si O O Si O O O Si Si Si Si O O Si O O O Si O Si O O O O O O O Si O O O Si O Si O O Si Si O O Si O Si O O Si Si O O O Si O Si O O Si O Si Hf Hf Hf Hf Hf O O O O Hf O O Hf O Hf Hf Hf O O O O Hf O Hf O O O O O O O O O O O O O O O Hf Hf O Hf O Hf O O O Hf O Hf O O O O Hf O Hf O Hf Hf Hf O O O O O O O O O Hf O Tm O Tm O Tm O O Tm O Tm O O Tm O O Tm O O Tm", "tags": "11101111001111100001111010001011000001101101100001000001001011000110000121212121212221212211122211122221221121121221221211112211111121221221221111111111111111111111", "positions_angstrom": [[1.737, 2.114, 11.109], [2.491, 7.596, 10.532], [2.061, 4.51, 10.049], [6.349, 4.383, 5.743], [6.443, 7.688, 9.77], [3.21, 7.725, 12.036], [1.546, 3.691, 11.378], [3.678, 7.294, 16.422], [3.03, 7.819, 6.096], [0.044, 4.913, 8.474], [0.405, 0.527, 9.497], [7.744, 3.32, 11.943], [7.772, 9.134, 12.053], [3.204, 5.004, 15.07], [1.947, 1.018, 9.952], [4.617, 9.996, 6.264], [5.6, 1.878, 5.75], [1.66, 4.864, 8.53], [2.139, 3.711, 7.498], [2.027, 7.84, 13.154], [6.662, 6.953, 14.123], [6.12, 3.47, 11.551], [2.48, 8.804, 9.449], [7.954, 4.515, 6.008], [2.77, 5.963, 16.336], [3.749, 8.804, 8.444], [10.024, 2.492, 7.429], [2.183, 3.877, 5.877], [6.953, 5.971, 19.22], [4.959, 3.397, 7.823], [10.507, 9.205, 17.354], [9.214, 2.837, 11.353], [3.728, 3.622, 5.447], [8.817, 10.15, 6.144], [9.662, 0.844, 5.412], [1.021, 2.878, 5.282], [1.15, 9.013, 8.442], [3.278, 1.701, 9.125], [8.29, 6.676, 11.553], [2.187, 6.271, 7.935], [7.749, 8.178, 17.287], [2.341, 1.926, 15.727], [5.723, 0.973, 8.222], [9.203, 8.625, 9.773], [2.583, 10.111, 10.396], [6.803, 7.678, 8.294], [1.872, 5.429, 5.468], [10.202, 9.527, 8.926], [5.679, 7.827, 7.125], [4.964, 2.904, 12.524], [5.149, 3.364, 6.195], [10.038, 2.383, 5.801], [9.385, 9.998, 7.645], [8.171, 4.303, 7.623], [5.798, 0.552, 6.64], [5.746, 2.779, 10.124], [9.48, 3.697, 8.371], [8.848, 3.365, 5.261], [10.442, 3.904, 11.711], [4.233, 8.568, 6.93], [8.829, 8.15, 11.303], [9.06, 3.018, 9.748], [7.244, 10.468, 6.26], [8.555, 5.945, 5.491], [9.135, 7.288, 6.21], [2.32, 4.213, 12.68], [4.84, 2.182, 8.915], [8.223, 7.359, 7.569], [0.26, 7.228, 6.388], [1.817, 6.752, 6.423], [8.934, 8.699, 5.409], [0.419, 7.913, 13.326], [1.344, 1.545, 23.064], [10.231, 1.516, 19.294], [3.938, 3.295, 21.979], [10.646, 8.756, 19.238], [9.187, 6.795, 21.956], [2.598, 0.35, 15.276], [2.822, 5.044, 21.683], [1.322, 3.053, 19.517], [8.067, 5.046, 21.671], [4.348, 4.618, 13.382], [5.309, 3.299, 23.452], [7.751, 10.29, 23.489], [6.603, 1.544, 23.075], [7.843, 3.886, 16.8], [3.939, 6.797, 21.976], [5.866, 3.419, 16.262], [9.185, 10.295, 21.955], [2.496, 3.293, 23.5], [8.715, 0.777, 14.981], [2.563, 5.133, 17.751], [10.163, 5.031, 18.267], [6.604, 5.045, 23.072], [10.554, 3.295, 23.431], [1.348, 5.043, 23.066], [4.541, 1.525, 18.032], [3.301, 9.653, 17.446], [1.116, 2.758, 15.077], [5.349, 1.551, 21.494], [5.349, 8.545, 21.492], [7.752, 6.795, 23.487], [2.494, 6.796, 23.493], [6.897, 10.302, 18.911], [8.068, 8.544, 21.668], [10.596, 1.548, 21.474], [9.117, 3.148, 19.883], [6.539, 3.276, 19.126], [10.596, 8.549, 21.476], [5.419, 8.012, 18.396], [9.316, 10.283, 19.877], [6.605, 8.543, 23.071], [8.234, 4.481, 18.649], [7.752, 3.296, 23.489], [1.348, 8.546, 23.063], [9.24, 1.482, 17.613], [3.937, 10.298, 21.975], [5.308, 10.298, 23.447], [1.349, 0.17, 19.423], [2.493, 10.296, 23.496], [3.645, 8.512, 19.055], [3.971, 6.552, 19.897], [5.894, 1.388, 19.467], [9.378, 4.2, 14.442], [10.555, 6.796, 23.43], [5.308, 6.797, 23.452], [4.007, 3.256, 19.874], [7.285, 8.134, 19.15], [4.079, 10.422, 19.907], [5.09, 4.989, 19.272], [1.314, 6.521, 15.823], [1.268, 5.045, 19.254], [9.185, 3.296, 21.956], [2.768, 1.591, 19.107], [2.82, 1.548, 21.681], [10.596, 5.044, 21.478], [6.387, 1.47, 16.407], [2.823, 8.549, 21.682], [5.346, 5.05, 21.493], [10.274, 8.602, 11.976], [10.552, 10.301, 23.429], [8.067, 1.545, 21.678], [9.187, 7.351, 19.708], [4.528, 0.369, 16.292], [5.256, 5.03, 17.285], [9.188, 10.348, 13.22], [9.517, 1.407, 11.933], [7.872, 10.373, 16.769], [4.392, 8.781, 12.073], [1.624, 8.83, 16.101], [1.968, 1.862, 17.31], [6.054, 4.311, 14.548], [5.896, 7.436, 16.18], [1.757, 7.568, 19.047], [6.08, 7.492, 12.084], [6.029, 5.073, 11.887], [3.94, 2.411, 15.586], [7.998, 5.394, 13.396], [4.004, 6.359, 12.425], [10.636, 9.062, 14.424], [9.446, 2.581, 15.763], [10.205, 6.5, 13.497], [5.838, 9.503, 15.8], [0.89, 4.895, 14.302]]}, "notes_on_the_results": {"known_limit": "Where our DFT code holds a lanthanide's 4f shell in the core, it uses pslibrary's PAW files with an added f projector. That projector was set by agreement with VASP, so a repeat in VASP isn't wholly independent. "}, "run_times": ["melt and quench of 2 cells with the learned potential PET-MAD, 64 runs (164 atoms): 2,026 to 4,630 s each on 4 vCPUs (AMD EPYC, Intel Xeon).", "r²SCAN relaxation in our DFT code, 127 runs (164 atoms): 117 to 1,345 s each on 16 vCPUs (AMD EPYC, Intel Xeon).", "HSE06 single point in our DFT code, 4 runs (164 atoms): 503 to 930 s each on 16 vCPUs (AMD EPYC, Intel Xeon)."]}